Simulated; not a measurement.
{"formula": "HgTe", "space_group": "Fm-3m", "property": "surface energy and work function", "of": {"face": "(2 1 0)", "termination": "HgTe, with HgTe at 1.35 Å beneath it as cut"}, "method": {"name": "r²SCAN+rVV10 on a slab", "program": "dft", "known_error": "In our r²SCAN tests, work functions were 0.2 eV too low on average and up to 0.7 (37 faces of 16 crystals), and five elements' mean surface energies within 21% of measurement; compounds' are untested."}, "notes": ["The surface stress is rough: in our test on one face of a metal, it went from 0.8 to 1.9 N/m with the mesh and the thickness.", "The cut breaks 14.7 Hg–Te (3.02 Å) bonds per nm², for the two new faces together.", "The slab is bare and stoichiometric. A learned potential (PET-OMat) chose its cut and starting positions, from which r²SCAN+rVV10 relaxed it. A reconstruction may have been missed, and no other thickness was tried.", "The values leave out spin–orbit coupling.", "The remaining notes are on the crystal's structure and ground state.", "A real form can lie above another if it is made at high pressure or temperature. DFT can also misrank two forms, as r²SCAN puts rutile above anatase, and hcp Co above bcc."], "values": {"surface_energy_J_per_m2": 0.45, "work_function_eV": 4.88, "tensile_surface_stress_averaged_over_directions_N_per_m": 0.1, "outer_atoms_move_out_from_slab_middle_A": {"Hg": -0.23, "Te": 0.07}}, "measured": ["Measured on HgTe (F-43m): work function 5.9 eV."], "structure": {"cell": {"a": 6.045}, "sites": [["Hg", "4a", 0, 0, 0], ["Te", "4b", 0.5, 0.5, 0.5]], "relaxed_in": "r²SCAN+rVV10", "starting_structure": "a calculated one from the Materials Project", "slab": {"atoms": 24, "thickness_A": 16.2, "surface_cell": {"a": 6.04, "b": 7.4, "gamma": 114.1}}}, "ground_state": {"method": "r²SCAN+rVV10", "program": "dft", "energy_above_hull_meV_per_atom": 94, "magnetic_order": "none"}, "notes_on_the_results": {"notes": ["Another cut of this face gives 0.48 J/m².", "The remaining notes are on the crystal's structure and ground state.", "The crystal lies 94 meV per atom above another structure of this formula, a measured one (COD 1537778) in space group F-43m."]}, "run_times": {"this_property": ["The learned potential PET-OMat, first guess at the structure, which DFT may not use (2 atoms): 12 s on 4 vCPUs (AMD EPYC).", "The learned potential PET-OMat, screening and relaxations of candidate slabs, 4 runs (at most 112 atoms): from 62 s to 2.5 min (both of those: 1 face) on 16 vCPUs (AMD EPYC), summing to 6.8 min.", "r²SCAN+rVV10 relaxation in a fixed cell, 5 runs (cell with vacuum): from 9 s (10 atoms, 81 k-points, 4 steps) to 85 s (48 atoms, 18 k-points, 5 steps) on 16 vCPUs (AMD EPYC), summing to 3.5 min.", "r²SCAN+rVV10 single point, 5 runs: from 20 s (2 atoms, 3,888 k-points) to 72 s (48 atoms, 36 k-points, cell with vacuum) on 16 vCPUs (AMD EPYC), summing to 3.4 min.", "r²SCAN+rVV10 single point, 5 runs: from 26 s (10 atoms, 169 k-points, cell with vacuum) to 60 s (4 atoms, 1,953 k-points) on 4 vCPUs (AMD EPYC), summing to 3.5 min.", "Together these used 3.9 vCPU-hours.", "These runs were for 5 cuts of its faces together."]}}